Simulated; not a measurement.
{"formula": "K2Fe(HPO4)(H2PO4)F2", "space_group": "P2_1", "property": "relaxed structure and formation energy", "method": {"name": "r²SCAN+U (U = 2.5 eV on Fe)", "program": "dft", "known_error": "On oxides and halides with a U in our tests, it missed measured formation enthalpies by 0.03 eV per atom and volumes by 1% on average. Its competing phases and elements may have used any of our builds. Put on one zero, their energies agreed within 0.13 meV per atom in nine of ten, but about one magnetic run in fifty ended in another state."}, "notes": ["The hull is built from a list of measured and predicted phases of these elements, in the same method. Most of those were relaxed by a learned potential and then loosely by DFT, which in a few left the potential's cell as it was.", "The energies of the metals with a U, and of O₂, F₂ and Cl₂, each have a shift that is fitted to measured formation enthalpies.", "In our tests on fluorides of Cr and Co, the method favoured the metal's higher valence by about 0.2 eV per metal atom, which bears on the energy above the hull.", "A label such as K1 counts that element's sites, in the structure's order.", "Our list of phases has no other structure of this formula, so none was compared.", "The relaxed crystal is itself among the listed phases, one from the Materials Project.", "In our tests on oxides, the gap in r²SCAN with a U missed measured ones by 0.5 eV on average, and was about as often too wide as too narrow.", "r²SCAN+U can choose the wrong magnetic order, or give one to a crystal that really has none."], "caution": "Some of these results are doubtful; see the notes after them.", "structure": {"cell": {"a": 4.796, "b": 8.317, "c": 10.842, "beta": 92.8}, "sites": [["K", "2a", 0.0038, 0, 0.0834], ["K", "2a", 0.0088, 0.2958, 0.5806], ["Fe", "2a", -0.0019, 0.8949, 0.7498], ["H", "2a", 0.4553, 0.7424, 0.9765], ["H", "2a", 0.4573, 0.553, 0.4776], ["H", "2a", 0.4858, 0.8844, 0.2472], ["P", "2a", 0.4879, 0.637, 0.1631], ["P", "2a", 0.4821, 0.6536, 0.6658], ["O", "2a", 0.2584, 0.2045, 0.2578], ["O", "2a", 0.2537, 0.0902, 0.7599], ["O", "2a", 0.2684, 0.5086, 0.1401], ["O", "2a", 0.2669, 0.786, 0.6424], ["O", "2a", 0.3448, 0.7854, 0.2213], ["O", "2a", 0.346, 0.5054, 0.7214], ["O", "2a", 0.4021, 0.1036, 0.4647], ["O", "2a", 0.401, 0.1937, 0.9658], ["F", "2a", 0.1816, 0.4892, 0.3982], ["F", "2a", 0.1806, 0.8067, 0.9007]], "relaxed_in": "r²SCAN+U (U = 2.5 eV on Fe)", "before_relaxation": {"source": "a calculated one from the Materials Project", "space_group": "P2_1", "cell": {"a": 4.858, "b": 8.455, "c": 11.037, "beta": 93.7}, "sites": [["K", "2a", 0.0029, 0, 0.0828], ["K", "2a", 0.01, 0.2922, 0.5798], ["Fe", "2a", 0.0008, 0.8928, 0.7497], ["H", "2a", 0.4471, 0.7381, 0.98], ["H", "2a", 0.4506, 0.5521, 0.4808], ["H", "2a", 0.4811, 0.8813, 0.2469], ["P", "2a", 0.4829, 0.632, 0.1646], ["P", "2a", 0.4839, 0.6513, 0.6672], ["O", "2a", 0.2552, 0.2043, 0.258], ["O", "2a", 0.258, 0.0845, 0.7586], ["O", "2a", 0.2626, 0.5048, 0.142], ["O", "2a", 0.2632, 0.7804, 0.6454], ["O", "2a", 0.3422, 0.7802, 0.2206], ["O", "2a", 0.3568, 0.5017, 0.7216], ["O", "2a", 0.4067, 0.1053, 0.4631], ["O", "2a", 0.4085, 0.1861, 0.9632], ["F", "2a", 0.1777, 0.4876, 0.3996], ["F", "2a", 0.1818, 0.8035, 0.9017]]}}, "values": {"formation_energy_eV_per_atom": -2.222, "energy_above_hull_meV_per_atom": 0, "band_gap_eV": 3.06, "gap_is_direct": false, "least_direct_gap_eV": 3.2, "density_g_per_cm3": 2.81, "volume_Å3_per_atom": 12.0, "magnetic_order": "ferromagnetic", "kind_of_order_is_decided_in_this_method": false, "net_moment_μB_per_formula_unit": 5.0, "dimensions_of_bonding": 3, "is_polar": true, "nearest_neighbours_Å": {"H–O": 0.99, "P–O": 1.51, "H–F": 1.61, "Fe–F": 1.95, "K–O": 2.7}, "neighbours": {"K1 and K2": "6 O (5 at 2.70 to 2.84 and 1 at 3.23 to 3.25 Å) and 2 F at 2.71 to 2.72 Å [1 more O at 3.50 Å]", "Fe": "2 F at 1.95 and 1.96 Å and 4 O (1 at 2.00, 1 at 2.01 and 2 at 2.03 Å) [FeF₂O₄ octahedron]", "H1 and H2": "1 O at 0.99 Å, facing 1 F at 1.61 to 1.63 Å (O–H···F 169°)", "H3": "2 O at 1.09 and 1.32 Å (179° apart)", "P1 and P2": "4 O at 1.51 to 1.60 Å", "O1, O2, O3 and O4": "1 P at 1.51 to 1.52 Å, 1 Fe at 2.00 to 2.03 Å (P–O–Fe 133 to 137°) and 1 K at 2.70 to 2.80 Å", "O5": "1 H at 1.09 Å, 1 P at 1.56 Å and 2 K at 2.80 Å", "O6": "1 H at 1.32 Å, 1 P at 1.53 Å and 2 K at 2.76 and 2.78 Å", "O7 and O8": "1 H at 0.99 Å, 1 P at 1.59 to 1.60 Å and 2 K (1 at 2.82 to 2.84 and 1 at 3.23 to 3.25 Å)", "F1 and F2": "1 H at 1.61 to 1.63 Å (bonded to another atom), 1 Fe at 1.95 to 1.96 Å and 2 K at 2.71 to 2.72 Å"}, "shortest_distances_of_other_pairs_Å": {"K–Fe": 3.67}, "lowest_mixture_of_other_formulas": [{"formula": "K(H3PO4)(H2PO4)", "space_group": "P2_1/c", "share_of_atoms": 0.444, "formation_energy_eV_per_atom": -1.868, "structure_is_from": "the Materials Project"}, {"formula": "KFe(PO4)F", "space_group": "Pna2_1", "share_of_atoms": 0.333, "formation_energy_eV_per_atom": -2.48, "structure_is_from": "the Materials Project"}, {"formula": "K2FeF5", "space_group": "C2/m", "share_of_atoms": 0.111, "formation_energy_eV_per_atom": -2.925, "structure_is_from": "the Materials Project"}, {"formula": "KH2PO4", "space_group": "Fdd2", "share_of_atoms": 0.111, "formation_energy_eV_per_atom": -2.038, "structure_is_from": "the Materials Project"}], "energy_above_that_mixture_meV_per_atom": -14}, "notes_on_the_results": {"notes": ["DFT reaches this structure both by itself and after a learned potential has taken the relaxation's first steps. No distortion of lower symmetry was looked for, except any that an order of spins or orbitals brings, so the crystal may be unstable against one.", "Another state ties with parallel spins, which are shown by convention.", "The lowest orders that were compared lie within 1 meV per magnetic atom of each other, so in this method the crystal would order only below about 10 K, if at all, unless other pairs of spins couple more strongly.", "Through its 4 O and 2 F, Fe shares corners with 4 P. Through its 4 O, each P shares corners with 2 Fe. That count leaves out K.", "The formation energy is relative to bcc K, Fe's fitted energy, H₂ molecules, black P (measured enthalpies usually start from red P or else from white P, which lies higher), O₂'s fitted energy and F₂'s fitted energy.", "The magnetic order is undecided, since the lowest states are too close to rank with confidence.", "The gap depends on the order: in r²SCAN+U and on the same k-points, another state, with opposed spins and no net moment, has a gap that is 0.10 eV wider.", "Occupations of the d shells' natural orbitals, out of 1 for each spin, with U = 2.5 eV on Fe: Fe, majority 1.00, 0.99 × 4 and minority 0.22, 0.21, 0.09, 0.07 × 2.", "The band gap runs from the top of the valence bands at the zone-boundary point k = (0.5, 0, 0) in the majority spin to the bottom of the conduction bands at Γ in the other. The least direct gap within one spin lies at the zone-boundary point k = (0.5, 0.5, −0.5). Here k is in the reciprocal axes of the conventional cell."]}, "run_times": {"relaxation_and_ground_state": ["The learned potential PET-OMat, first guess at the structure, which DFT may not use (36 atoms): 12 s on 4 vCPUs (Intel Xeon).", "r²SCAN+U single point, 17 runs (spin-polarised): from 9 s (36 atoms, 30 k-points) to 39 s (72 atoms, 18 k-points, light settings) on 16 vCPUs, summing to 5.0 min.", "r²SCAN+U single point (36 atoms, 30 k-points, light settings): 33 s on 4 vCPUs (Intel Xeon).", "r²SCAN+U relaxation, 5 runs (spin-polarised): from 29 s (36 atoms, 96 k-points, 2 steps) to 73 s (72 atoms, 48 k-points, 2 steps) on 16 vCPUs, summing to 4.3 min.", "r²SCAN+U single point with band energies, 2 runs (36 atoms, 96 k-points, spin-polarised): 1.7 min (bands at 39 k-points) and 2.9 min (bands at 63 k-points) on 16 vCPUs (Intel Xeon).", "Together these used 3.8 vCPU-hours."]}}